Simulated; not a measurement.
{"series": "surface segregation, as the cover changes (dopant: Ga; crystal: Si; face: (001)-2×1)", "what_changes": "the cover", "about": "These values are gathered from the members' own records, and the series may have further members that aren't given here. A pair of members is compared in the methods that have both. The methods disagree on it if two put it in opposite orders, each by more than any stated margin, and it's otherwise too close to tell if one is within that margin. Signs are counted likewise. A percentage is null where the mean size is within the margin. Agreement between methods doesn't show that they're right.", "quantities": [{"quantity": "the segregation energy from a deep layer to the lowest site in the outermost layer of the atoms that it replaces, with any cover left in place, in eV", "methods_and_checks": ["Plane-wave PAW DFT on slabs in the DFT code, with no zero-point terms. The structures were relaxed with r²SCAN+rVV10, and any other method is a single point on those. This sort of step missed our check against measurements. Against 6 measured segregation enthalpies on Si(001) and Ge(001), r²SCAN+rVV10 was off by 0.29 eV on average (53% of their mean size), and too low in 4. On the same structures the error was 0.30 eV (53%) in HSE06-D3(BJ), 0.26 eV (47%) in rev-vdW-DF2, 0.28 eV (51%) in RPBE. Of 9 differences over 0.3 eV between those cases, r²SCAN+rVV10 had the right sign in 8, and was off by 0.39 eV (72%) on average. The references are all one laboratory's, from growth that may not have reached equilibrium, and no compound was checked. RPBE has no dispersion term, so can put a state that dispersion binds, as it does a large adsorbed molecule, far too high. The methods' agreement is therefore also counted without it. "], "members": [{"member": "Br", "note": "The program warned of one of its states in HSE06-D3(BJ).", "r²SCAN+rVV10": -0.21, "HSE06-D3(BJ)": -0.24, "rev-vdW-DF2": -0.24, "RPBE": -0.32}, {"member": "Cl", "note": "The program warned of one of its states in HSE06-D3(BJ).", "r²SCAN+rVV10": -0.07, "HSE06-D3(BJ)": -0.12, "rev-vdW-DF2": -0.1, "RPBE": -0.19}, {"member": "none", "note": "Its own record lists a doubt. On a finer k-mesh, r²SCAN+rVV10 gives -1.21 eV. The program warned of one of its states in HSE06-D3(BJ).", "r²SCAN+rVV10": -1.23, "HSE06-D3(BJ)": -1.4, "rev-vdW-DF2": -1.05, "RPBE": -1.1}], "agreement": {"margin": 0.03, "all methods but RPBE": {"on_each_member's_sign": {"agree": 3, "disagree": 0}, "on_each_pair's_order": {"agree": 3, "disagree": 0}}, "all methods": {"on_each_member's_sign": {"agree": 3, "disagree": 0}, "on_each_pair's_order": {"agree": 3, "disagree": 0}}, "HSE06-D3(BJ) against r²SCAN+rVV10": {"on_each_member's_sign": {"agree": 3, "disagree": 0}, "on_each_pair's_order": {"agree": 3, "disagree": 0}, "mean_difference": -0.0833, "mean_absolute_difference_as_percent_of_the_mean_size": 16.6, "mean_absolute_difference_in_changes_between_members_as_percent_of_their_mean_size": 12.1}, "rev-vdW-DF2 against r²SCAN+rVV10": {"on_each_member's_sign": {"agree": 3, "disagree": 0}, "on_each_pair's_order": {"agree": 3, "disagree": 0}, "mean_difference": 0.04, "mean_absolute_difference_as_percent_of_the_mean_size": 15.9, "mean_absolute_difference_in_changes_between_members_as_percent_of_their_mean_size": 18.1}, "RPBE against r²SCAN+rVV10": {"on_each_member's_sign": {"agree": 3, "disagree": 0}, "on_each_pair's_order": {"agree": 3, "disagree": 0}, "mean_difference": -0.0333, "mean_absolute_difference_as_percent_of_the_mean_size": 23.8, "mean_absolute_difference_in_changes_between_members_as_percent_of_their_mean_size": 21.6}}}, {"quantity": "the segregation energy from a deep layer to the lowest site in the second outermost layer of the atoms that it replaces, with any cover left in place, in eV", "methods_and_checks": ["Plane-wave PAW DFT on slabs in the DFT code, with no zero-point terms. The structures were relaxed with r²SCAN+rVV10, and any other method is a single point on those. This sort of step missed our check against measurements. Against 6 measured segregation enthalpies on Si(001) and Ge(001), r²SCAN+rVV10 was off by 0.29 eV on average (53% of their mean size), and too low in 4. On the same structures the error was 0.30 eV (53%) in HSE06-D3(BJ), 0.26 eV (47%) in rev-vdW-DF2, 0.28 eV (51%) in RPBE. Of 9 differences over 0.3 eV between those cases, r²SCAN+rVV10 had the right sign in 8, and was off by 0.39 eV (72%) on average. The references are all one laboratory's, from growth that may not have reached equilibrium, and no compound was checked. RPBE has no dispersion term, so can put a state that dispersion binds, as it does a large adsorbed molecule, far too high. The methods' agreement is therefore also counted without it. "], "members": [{"member": "Br", "note": "The program warned of one of its states in HSE06-D3(BJ).", "r²SCAN+rVV10": 0.0, "HSE06-D3(BJ)": -0.01, "rev-vdW-DF2": -0.04, "RPBE": -0.09}, {"member": "Cl", "note": "The program warned of one of its states in HSE06-D3(BJ).", "r²SCAN+rVV10": 0.04, "HSE06-D3(BJ)": 0.02, "rev-vdW-DF2": 0.0, "RPBE": -0.05}, {"member": "none", "note": "Its own record lists a doubt. On a finer k-mesh, r²SCAN+rVV10 gives -0.6 eV. The program warned of one of its states in HSE06-D3(BJ).", "r²SCAN+rVV10": -0.63, "HSE06-D3(BJ)": -0.8, "rev-vdW-DF2": -0.5, "RPBE": -0.49}], "agreement": {"margin": 0.03, "all methods but RPBE": {"on_each_member's_sign": {"agree": 1, "disagree": 0, "too_close_to_tell": 2}, "on_each_pair's_order": {"agree": 2, "disagree": 0, "too_close_to_tell": 1}}, "all methods": {"on_each_member's_sign": {"agree": 1, "disagree": 1, "too_close_to_tell": 1}, "on_each_pair's_order": {"agree": 2, "disagree": 0, "too_close_to_tell": 1}}, "HSE06-D3(BJ) against r²SCAN+rVV10": {"on_each_member's_sign": {"agree": 1, "disagree": 0, "too_close_to_tell": 2}, "on_each_pair's_order": {"agree": 2, "disagree": 0, "too_close_to_tell": 1}, "mean_difference": -0.0667, "mean_absolute_difference_as_percent_of_the_mean_size": 29.9, "mean_absolute_difference_in_changes_between_members_as_percent_of_their_mean_size": 23.9}, "rev-vdW-DF2 against r²SCAN+rVV10": {"on_each_member's_sign": {"agree": 1, "disagree": 0, "too_close_to_tell": 2}, "on_each_pair's_order": {"agree": 3, "disagree": 0}, "mean_difference": 0.0167, "mean_absolute_difference_as_percent_of_the_mean_size": 31.3, "mean_absolute_difference_in_changes_between_members_as_percent_of_their_mean_size": 25.4}, "RPBE against r²SCAN+rVV10": {"on_each_member's_sign": {"agree": 1, "disagree": 1, "too_close_to_tell": 1}, "on_each_pair's_order": {"agree": 3, "disagree": 0}, "mean_difference": -0.0133, "mean_absolute_difference_as_percent_of_the_mean_size": 47.8, "mean_absolute_difference_in_changes_between_members_as_percent_of_their_mean_size": 34.3}}}, {"quantity": "the segregation energy from a deep layer to a bare top site, whose covering atom goes to the gas as half a molecule, in eV", "methods_and_checks": ["Plane-wave PAW DFT on slabs in the DFT code, with no zero-point terms. The structures were relaxed with r²SCAN+rVV10, and any other method is a single point on those. This sort of step missed our check against measurements. Against 6 measured segregation enthalpies on Si(001) and Ge(001), r²SCAN+rVV10 was off by 0.29 eV on average (53% of their mean size), and too low in 4. On the same structures the error was 0.30 eV (53%) in HSE06-D3(BJ), 0.26 eV (47%) in rev-vdW-DF2, 0.28 eV (51%) in RPBE. Of 9 differences over 0.3 eV between those cases, r²SCAN+rVV10 had the right sign in 8, and was off by 0.39 eV (72%) on average. The references are all one laboratory's, from growth that may not have reached equilibrium, and no compound was checked. RPBE has no dispersion term, so can put a state that dispersion binds, as it does a large adsorbed molecule, far too high. The methods' agreement is therefore also counted without it. "], "members": [{"member": "Br", "note": "The program warned of one of its states in HSE06-D3(BJ).", "r²SCAN+rVV10": 1.14, "HSE06-D3(BJ)": 0.96, "rev-vdW-DF2": 1.02, "RPBE": 0.49}, {"member": "Cl", "note": "The program warned of one of its states in HSE06-D3(BJ).", "r²SCAN+rVV10": 1.55, "HSE06-D3(BJ)": 1.29, "rev-vdW-DF2": 1.42, "RPBE": 1.04}], "agreement": {"margin": 0.03, "all methods but RPBE": {"on_each_member's_sign": {"agree": 2, "disagree": 0}, "on_each_pair's_order": {"agree": 1, "disagree": 0}}, "all methods": {"on_each_member's_sign": {"agree": 2, "disagree": 0}, "on_each_pair's_order": {"agree": 1, "disagree": 0}}, "HSE06-D3(BJ) against r²SCAN+rVV10": {"on_each_member's_sign": {"agree": 2, "disagree": 0}, "on_each_pair's_order": {"agree": 1, "disagree": 0}, "mean_difference": -0.22, "mean_absolute_difference_as_percent_of_the_mean_size": 16.4, "mean_absolute_difference_in_changes_between_members_as_percent_of_their_mean_size": 19.5}, "rev-vdW-DF2 against r²SCAN+rVV10": {"on_each_member's_sign": {"agree": 2, "disagree": 0}, "on_each_pair's_order": {"agree": 1, "disagree": 0}, "mean_difference": -0.125, "mean_absolute_difference_as_percent_of_the_mean_size": 9.3, "mean_absolute_difference_in_changes_between_members_as_percent_of_their_mean_size": 2.4}, "RPBE against r²SCAN+rVV10": {"on_each_member's_sign": {"agree": 2, "disagree": 0}, "on_each_pair's_order": {"agree": 1, "disagree": 0}, "mean_difference": -0.58, "mean_absolute_difference_as_percent_of_the_mean_size": 43.1, "mean_absolute_difference_in_changes_between_members_as_percent_of_their_mean_size": 34.1}}}]}